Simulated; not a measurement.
{"fragment": "CH3NHC", "formula": "C2H4N", "face": "Mo(110)", "about": "Part of a network of reactions for the thermal atomic layer deposition of Mo on itself. The slab was cut from the crystal at rev-vdW-DF2's lattice (a = 3.149 Å), and is 6.7 Å thick, with its lowest 50% of atoms held. In rev-vdW-DF2's tests of this slab with Cl, CO and an adatom, a finer k-mesh than the energies' moved an energy of adsorption by up to 0.03 eV (1.5%), a wider cell (where the site was the same) by 0.02 eV (0.8%), and more held layers by 0.02 eV (0.9%), where the percentages are of those energies' mean size. ", "method": "Plane-wave PAW DFT. rev-vdW-DF2 made the structures and vibrations, from starts that learned potentials proposed, and r²SCAN+rVV10, optB88-vdW and RPBE are single points on those structures. optB88-vdW is close kin to rev-vdW-DF2, so their agreement shows little, and RPBE has no dispersion, so it binds large fragments too weakly. A star marks what is adsorbed. Each fragment is alone in its cell on a clean face, where a film that grows is crowded and rough. Energies are electronic, with no zero-point energy unless they say so. The slab is Mo64, with its lowest 32 atoms held, in a cell of 1.12 nm² by 25 Å, with a dipole correction. Its k-mesh is 2×2 shifted for structures and 3×3 for energies, which are extrapolated from a Gaussian smearing of 0.2 eV. Each energy had a search for lower electronic states. rev-vdW-DF2's also tested for a magnet, and the other methods have spin only where it found one. Free molecules and solids were relaxed in rev-vdW-DF2 too, in cells and meshes of their own, and each method has one cutoff for them and the slab. Atoms count as bonded within 1.22 times the sum of their covalent radii plus 0.1 Å, and hollows of different stacking aren't told apart. Wavenumbers are with the slab held still, so by the reduced mass the stretch of a bond to one of its atoms is too low, by up to about half where that atom is much the lighter.", "search": "The learned potential PET-MAD relaxed 112 starts, which were made by docking it at random sites. It then tried 64 changes to the lowest. Another learned potential relaxed 144 more starts. DFT relaxed 5 of the proposed structures.", "known_errors": ["Against 9 binding energies of H, O and small molecules on Ru, Rh and Ir, derived from measurements, the mean absolute error was 0.33 eV (29% of the mean size) in rev-vdW-DF2, 0.49 (43%) in r²SCAN+rVV10, 0.33 (29%) in optB88-vdW and 0.29 (25%) in RPBE. In rev-vdW-DF2, all of them were too strong. RPBE's error is mostly that of NH₃ and two alkanes, which it binds too weakly or not at all. In rev-vdW-DF2, 7 differences between them of over 0.2 eV (0.61 on average) were 25% off, and 100% had the right sign. So rev-vdW-DF2 missed our pass mark (0.2 eV and 25%, with differences under 50% off and 85% right in sign). Trends between faces are barely tested. No measured case had a halogen, a precursor or a large ligand, or was on Mo or a compound.", "A random 75 early fragments were searched again, about three times as hard and from another seed. In rev-vdW-DF2 that found a state over 0.1 eV lower (3% of a mean formation energy) in 6 of them, by at most 0.8 eV. The larger ones among them had had about 50 to 65 starts on PET-MAD, where later ones have 112."], "formation_energy_eV": {"reaction": "2 CH4(g) + NH3(g) → CH3NHC* + 3.5 H2(g)", "rev-vdW-DF2": 1.11, "r²SCAN+rVV10": 1.31, "optB88-vdW": 1.12, "RPBE": 2.18, "range": "1.07 eV, 75% of their mean size (0.20 eV without RPBE)", "signs": "agree"}, "in_rev-vdW-DF2": {"bonded": "C to 3 Mo; N to 1 Mo", "bonds_to_the_slab_Å": {"C1–Mo(s)": [2.04, 2.14, 2.18], "N2–Mo(s)": [2.31]}, "own_bonds_Å": {"C1–N2": 1.41, "N2–H3": 1.02, "N2–C4": 1.47, "C4–H5": 1.1, "C4–H6": 1.1, "C4–H7": 1.1}, "bader_charge_e": -0.8, "bader_charges_e": {"C1": -0.48, "N2": -1.08, "H3": 0.38, "C4": 0.31, "H5": 0.03, "H6": 0.01, "H7": 0.03}, "work_function_eV": {"clean": 4.84, "with_it": 4.18}, "d_band_centre_of_the_bonded_atoms_when_clean_eV": -0.21, "largest_move_of_a_slab_atom_Å": 0.11, "wavenumbers_cm-1": "99 111 159 228 284 392 424 548 759 948 1080 1101 1191 1371 1393 1405 1437 2902 2972 3028 3362", "poses_and_their_eV_above_it_on_the_structures_mesh": [["C to 3 Mo; N to 1 Mo", 0.0], ["C to 3 Mo; N to 1 Mo", 0.05], ["C to 3 Mo; N to 1 Mo", 0.12], ["C to 3 Mo", 0.19]], "structure_Å": "C1 0.00 0.00 1.36; N2 0.22 1.03 2.29; H3 1.14 1.01 2.74; C4 -0.85 1.47 3.20; H5 -0.58 2.44 3.64; H6 -1.79 1.57 2.64; H7 -1.01 0.72 4.00; Mo(s) -1.36 -0.84 0.10; Mo(s) 0.43 1.72 0.09; Mo(s) 1.43 -0.93 0.06"}, "run_times": ["a search for a fragment's poses with the learned potential PET-MAD (71 atoms): 335 s on 16 vCPUs (AMD EPYC).", "relaxations with a learned potential, and not DFT (71 atoms): 30 s on one shared H100.", "rev-vdW-DF2 relaxation of a slab, 6 runs (64 to 71 atoms): 29 to 397 s each on 16 vCPUs (AMD EPYC, Intel Xeon).", "rev-vdW-DF2 single point on a slab, with a search for lower electronic states, 3 runs (64 to 71 atoms): 20 to 287 s each on 16 vCPUs (AMD EPYC).", "r²SCAN+rVV10 single point on a slab, with a search for lower electronic states, 2 runs (64 to 71 atoms): 146 to 166 s each on 16 vCPUs (AMD EPYC).", "optB88-vdW single point on a slab, with a search for lower electronic states, 2 runs (64 to 71 atoms): 41 to 57 s each on 16 vCPUs (AMD EPYC).", "RPBE single point on a slab, with a search for lower electronic states, 2 runs (64 to 71 atoms): 45 to 58 s each on 16 vCPUs (AMD EPYC, Intel Xeon).", "rev-vdW-DF2 force constants of an adsorbate by finite differences in the DFT code, 2 runs (71 atoms): 249 to 391 s each on 16 vCPUs (AMD EPYC)."]}